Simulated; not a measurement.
{"material": "V₂B₃ on N-terminated diamond(111)", "family": "contacts to diamond", "design": {"semiconductor": "diamond", "face": "(111)", "contact": "V2B3", "termination": "N"}, "name": "V₂B₃ on N-terminated diamond(111)", "semiconductor": "diamond", "semiconductor_face": "(111)", "contact": "V2B3", "contact_structure": "relaxed from COD 1510956", "contact_space_group": "Cmcm", "spin": "none, so any magnetic order is left out", "terminating_element": "N", "segregated_element": null, "method": "Periodic cells of alternating semiconductor and contact, each with two interfaces and its own orientation of the contact, which takes the strain. The learned potential PET-MAD chose each cell's endings and arrangement. Our DFT code then relaxed all but the semiconductor's middle in r²SCAN (PAW, 480 eV). A barrier joins r²SCAN's Fermi level to the bulk's HSE06 band edges through the electrostatic potential in that middle, with spin–orbit coupling in the valence edge. It and the interface energy are means of the cell's two interfaces. The interface energy is against the bulk semiconductor and the strained contact, whose strain energy is the learned potential's, at the chemical potentials given, which are in the middle of any range that is left free, and against the pure element for any added atoms. That with no reservoir has each cell at the potentials that favour it least, of those that the two crystals allow. A relaxation has settled once its forces are under 0.12 eV/Å and the next step promises under 0.03 eV, or once they are under 0.35 eV/Å and two steps have gained under 0.03 eV.", "check_against_measurements": {"summary": "This method failed its comparison with measurements on such contacts. Against published hole barriers of 38 contacts on bare or terminated diamond, it was 0.62 eV off (root mean square), and 0.31 eV too high on average. The difference between two contacts or terminations was 0.66 eV off, which ties with the 0.67 eV of predicting none. Compounds and interface energies are unchecked. That comparison came before terminated faces were made to keep their order, and a rerun of most of those cases was no better. The calculated gap is 5.30 eV, against a measured 5.47 (as quoted by Baumann and Nemanich, Journal of Applied Physics 83, 2072, 1998). So these values are this method's, and aren't known to be a real contact's.", "properties": {}}, "notes": ["with one cell, the barrier is that of the arrangement found, and another search could give a different one", "every interface is clean and at 0 K; the search lets the outer 3 to 4 Å of each crystal mix, which for a reactive metal can take up most or all of the contact, as that may be only 11 Å thick", "the search is short and can miss the lowest arrangement, and the barriers have no image lowering or band bending", "the k-mesh is shifted to leave out the zone's centre, so states at a band's very edge aren't sampled; a negative barrier means that the Fermi level lies in the band, and its size is rough", "VASP supplied the band edges' small steps from the k-mesh to the true extrema, and the spin–orbit shift", "each face has one terminating atom for each of its outer atoms, and the search favoured arrangements that keep that layer on it under the contact"], "electron_barrier_eV": 3.37, "hole_barrier_eV": 1.93, "hse06_band_gap_eV": 5.3, "interface_energy_J_per_m2": 4.17, "interface_energy_with_no_reservoir_J_per_m2": 5.4, "values_are": "means over the cells", "cells_without_a_result": 0, "barrier_standard_error_eV": 0.17, "barrier_standard_error_is": "from the 0.17 eV by which such a contact's cells usually scatter", "chemical_potentials_against_the_elements_eV": {"C": 0.0, "V": -1.06, "B": -0.71}, "cells": [{"contact_face": "(010)", "contact_strains_percent": [3.1, -1.1], "area_angstrom2": 27.4, "formula": "C100B30N10V24", "electron_barrier_eV": 3.37, "hole_barrier_eV": 1.93, "interface_energy_J_per_m2": 4.17, "rough_electron_barriers_at_the_semiconductors_upper_and_lower_faces_from_the_field_in_its_middle_eV": [3.26, 3.48], "k_mesh": [6, 4, 1], "largest_force_eV_per_angstrom": 0.344, "relaxation_settled": true, "thickest_mixed_layer_angstrom": 0.0, "contact_atoms": 54, "contact_atoms_over_3.6_angstrom_from_the_semiconductors": 48, "structure_from_the_learned_potential": {"lattice_angstrom": [[0.0, 4.361, 0.0], [-6.294, -2.18, 0.0], [0.94, 1.706, 40.446]], "species": ["B", "B", "B", "B", "B", "B", "V", "V", "V", "V", "V", "V", "N", "N", "N", "N", "N", "C", "C", "C", "C", "C", "C", "C", "C", "C", "C", "C", "C", "C", "C", "C", "C", "C", "C", "C", "C", "C", "C", "C", "C", "C", "C", "C", "C", "C", "C", "C", "C", "C", "C", "C", "C", "C", "C", "C", "C", "C", "C", "C", "C", "C", "C", "C", "C", "C", "C", "C", "C", "C", "C", "C", "C", "C", "C", "C", "C", "C", "C", "C", "C", "C", "C", "C", "C", "C", "C", "C", "C", "C", "C", "C", "C", "C", "C", "C", "C", "C", "C", "C", "C", "C", "C", "C", "C", "C", "C", "C", "C", "C", "C", "C", "C", "C", "C", "C", "C", "N", "N", "N", "N", "N", "V", "V", "V", "B", "B", "B", "B", "B", "B", "V", "V", "V", "B", "B", "B", "B", "B", "B", "V", "V", "V", "V", "V", "V", "B", "B", "B", "B", "B", "B", "V", "V", "V", "B", "B", "B", "B", "B", "B", "V", "V", "V"], "cartesian_positions_angstrom": [[-1.885, 2.285, -16.542], [-3.986, 0.102, -16.535], [-6.074, -2.085, -16.532], [-2.934, 1.196, -15.586], [-0.834, 3.373, -15.581], [-5.03, -0.996, -15.561], [-0.84, 1.194, -15.012], [-2.928, -0.984, -15.012], [-5.031, 1.176, -15.0], [-2.749, 1.35, -13.136], [-1.013, 3.534, -13.131], [-5.024, -1.257, -13.079], [-2.4, 0.055, -11.986], [-1.379, 2.238, -11.982], [-3.834, 2.167, -11.961], [-6.237, 2.173, -11.957], [-5.05, -0.04, -11.933], [-2.493, -0.001, -10.56], [-1.272, 2.182, -10.559], [-3.794, 2.19, -10.536], [-5.036, 0.014, -10.534], [-6.276, -2.168, -10.532], [-3.768, 0.729, -10.024], [-6.298, 0.735, -10.02], [-2.523, 2.913, -10.025], [-1.25, 0.738, -10.021], [-5.034, -1.446, -9.988], [-3.772, 0.734, -8.481], [-6.295, 0.734, -8.476], [-2.518, 2.917, -8.48], [-1.253, 0.736, -8.479], [-5.032, -1.441, -8.462], [-2.516, 1.46, -7.968], [-1.257, 3.643, -7.963], [-3.772, -0.714, -7.957], [-5.032, 1.463, -7.964], [-6.293, -0.718, -7.957], [-2.511, 1.459, -6.425], [-1.258, 3.637, -6.421], [-3.773, -0.715, -6.421], [-6.294, -0.717, -6.419], [-5.032, 1.458, -6.424], [-1.256, 2.186, -5.906], [-2.515, 0.006, -5.909], [-3.771, 2.191, -5.914], [-5.033, 0.008, -5.908], [-6.293, 2.188, -5.909], [-1.26, 2.182, -4.368], [-2.518, 0.002, -4.372], [-5.033, -0.002, -4.37], [-3.782, 2.182, -4.372], [0.003, 0.005, -4.367], [-5.034, -1.449, -3.849], [-2.521, 2.909, -3.854], [-3.776, 0.729, -3.855], [0.003, 2.91, -3.855], [-1.261, 0.727, -3.853], [-5.036, -1.454, -2.313], [-2.518, 2.907, -2.313], [-3.777, 0.727, -2.313], [0.0, 2.907, -2.313], [-1.259, 0.727, -2.313], [-3.777, -0.727, -1.799], [-1.259, 3.634, -1.799], [-2.518, 1.454, -1.799], [-5.036, 1.454, -1.799], [0.0, 1.454, -1.799], [-3.777, -0.727, -0.257], [-1.259, 3.634, -0.257], [-2.518, 1.454, -0.257], [-5.036, 1.454, -0.257], [0.0, 1.454, -0.257], [-2.518, 0.0, 0.257], [0.0, 4.361, 0.257], [-1.259, 2.18, 0.257], [-3.777, 2.18, 0.257], [-5.036, 0.0, 0.257], [-2.518, 0.0, 1.799], [0.0, 4.361, 1.799], [-1.259, 2.18, 1.799], [-3.777, 2.18, 1.799], [-5.036, 0.0, 1.799], [-1.259, 0.727, 2.313], [-5.036, -1.454, 2.313], [0.0, 2.907, 2.313], [-2.518, 2.907, 2.313], [-3.777, 0.727, 2.313], [-1.262, 0.728, 3.856], [-5.034, -1.451, 3.852], [0.001, 2.91, 3.848], [-2.519, 2.905, 3.855], [-3.774, 0.728, 3.854], [-5.028, 1.455, 4.352], [-0.001, 1.462, 4.356], [-1.261, 3.634, 4.362], [-3.774, -0.726, 4.371], [-2.52, 1.451, 4.373], [-0.012, 1.451, 5.889], [-5.038, 1.451, 5.884], [-1.279, 3.629, 5.896], [-3.785, -0.728, 5.919], [-2.53, 1.45, 5.928], [-6.302, 2.166, 6.36], [-5.04, 0.002, 6.404], [-1.27, 2.177, 6.425], [-2.531, -0.005, 6.449], [-3.796, 2.184, 6.452], [-6.313, 2.17, 7.837], [-5.054, 0.022, 7.932], [-1.262, 2.175, 7.968], [-2.516, -0.007, 8.018], [-3.806, 2.191, 8.05], [-1.218, 0.695, 8.441], [-5.157, -1.413, 8.436], [-6.286, 0.743, 8.459], [-3.798, 0.725, 8.541], [-2.523, 2.898, 8.554], [-0.76, 0.62, 9.808], [-5.738, -1.257, 9.813], [-6.217, 0.74, 9.877], [-3.802, 0.698, 9.967], [-2.429, 2.859, 9.969], [-1.1, 3.595, 11.17], [-5.048, -0.072, 11.257], [-3.059, 1.759, 11.333], [-5.143, 1.854, 12.234], [-0.938, 1.758, 12.251], [-3.052, -0.379, 12.269], [-6.197, 0.729, 13.009], [-1.966, 0.668, 13.01], [-4.111, 2.92, 13.014], [-6.186, -1.46, 13.921], [-1.993, 2.889, 13.93], [-4.092, 0.72, 13.934], [-4.094, 2.9, 14.782], [-1.989, 0.707, 14.779], [-6.19, 0.719, 14.773], [-5.142, 1.809, 15.708], [-3.041, -0.374, 15.709], [-0.942, 1.805, 15.704], [-3.041, 1.806, 16.369], [-0.943, 3.987, 16.37], [-5.14, -0.373, 16.369], [-5.139, 1.808, 18.014], [-3.041, -0.373, 18.015], [-0.943, 1.808, 18.014], [-3.042, 1.808, 18.675], [-0.944, 3.989, 18.676], [-5.14, -0.372, 18.676], [-4.09, 0.718, 19.606], [-1.992, 2.898, 19.605], [-6.188, -1.462, 19.606], [-4.09, 2.897, 20.471], [-1.992, 0.718, 20.47], [-6.188, 0.717, 20.471], [-4.09, 0.716, 21.33], [-1.993, 2.898, 21.33], [-6.187, -1.463, 21.33], [-3.041, 1.807, 22.183], [-0.943, 3.989, 22.179], [-5.138, -0.373, 22.184], [-3.041, -0.374, 23.037], [-0.942, 1.81, 23.034], [-5.138, 1.807, 23.035]]}, "structure_relaxed_in_r2scan": {"lattice_angstrom": [[0.0, 4.361, 0.0], [-6.294, -2.18, 0.0], [0.98, 1.736, 40.535]], "species": ["B", "B", "B", "B", "B", "B", "V", "V", "V", "V", "V", "V", "N", "N", "N", "N", "N", "C", "C", "C", "C", "C", "C", "C", "C", "C", "C", "C", "C", "C", "C", "C", "C", "C", "C", "C", "C", "C", "C", "C", "C", "C", "C", "C", "C", "C", "C", "C", "C", "C", "C", "C", "C", "C", "C", "C", "C", "C", "C", "C", "C", "C", "C", "C", "C", "C", "C", "C", "C", "C", "C", "C", "C", "C", "C", "C", "C", "C", "C", "C", "C", "C", "C", "C", "C", "C", "C", "C", "C", "C", "C", "C", "C", "C", "C", "C", "C", "C", "C", "C", "C", "C", "C", "C", "C", "C", "C", "C", "C", "C", "C", "C", "C", "C", "C", "C", "C", "N", "N", "N", "N", "N", "V", "V", "V", "B", "B", "B", "B", "B", "B", "V", "V", "V", "B", "B", "B", "B", "B", "B", "V", "V", "V", "V", "V", "V", "B", "B", "B", "B", "B", "B", "V", "V", "V", "B", "B", "B", "B", "B", "B", "V", "V", "V"], "cartesian_positions_angstrom": [[-1.896, 2.271, -16.56], [-3.988, 0.073, -16.559], [-6.081, -2.111, -16.545], [-2.939, 1.167, -15.616], [-0.841, 3.346, -15.596], [-5.035, -1.019, -15.588], [-0.844, 1.164, -15.026], [-2.942, -1.014, -15.025], [-5.032, 1.15, -15.012], [-2.776, 1.351, -13.138], [-1.024, 3.545, -13.126], [-5.024, -1.302, -13.074], [-2.409, 0.046, -11.995], [-1.37, 2.228, -12.0], [-3.836, 2.156, -11.947], [-6.24, 2.158, -11.952], [-5.032, -0.087, -11.933], [-2.507, -0.004, -10.567], [-1.27, 2.178, -10.571], [-3.791, 2.183, -10.531], [-5.038, 0.004, -10.536], [-6.283, -2.173, -10.534], [-3.773, 0.726, -10.024], [-6.3, 0.732, -10.026], [-2.52, 2.907, -10.028], [-1.259, 0.73, -10.026], [-5.035, -1.456, -9.991], [-3.775, 0.72, -8.482], [-6.298, 0.72, -8.482], [-2.519, 2.91, -8.485], [-1.264, 0.727, -8.483], [-5.039, -1.45, -8.468], [-2.522, 1.455, -7.968], [-1.259, 3.633, -7.968], [-3.776, -0.73, -7.959], [-5.037, 1.453, -7.969], [-6.301, -0.73, -7.96], [-2.521, 1.454, -6.425], [-1.255, 3.633, -6.424], [-3.776, -0.722, -6.419], [-6.299, -0.726, -6.421], [-5.037, 1.448, -6.428], [-1.263, 2.18, -5.908], [-2.513, 0.0, -5.912], [-3.781, 2.183, -5.914], [-5.039, -0.002, -5.905], [-6.291, 2.181, -5.909], [-1.261, 2.187, -4.367], [-2.514, 0.003, -4.37], [-5.035, 0.0, -4.364], [-3.774, 2.178, -4.372], [0.0, 0.0, -4.367], [-5.032, -1.455, -3.856], [-2.52, 2.912, -3.854], [-3.773, 0.726, -3.853], [0.001, 2.908, -3.853], [-1.256, 0.733, -3.855], [-5.036, -1.454, -2.313], [-2.518, 2.907, -2.313], [-3.777, 0.727, -2.313], [0.0, 2.907, -2.313], [-1.259, 0.727, -2.313], [-3.777, -0.727, -1.799], [-1.259, 3.634, -1.799], [-2.518, 1.454, -1.799], [-5.036, 1.454, -1.799], [0.0, 1.454, -1.799], [-3.777, -0.727, -0.257], [-1.259, 3.634, -0.257], [-2.518, 1.454, -0.257], [-5.036, 1.454, -0.257], [0.0, 1.454, -0.257], [-2.518, 0.0, 0.257], [0.0, 4.361, 0.257], [-1.259, 2.18, 0.257], [-3.777, 2.18, 0.257], [-5.036, 0.0, 0.257], [-2.518, 0.0, 1.799], [0.0, 4.361, 1.799], [-1.259, 2.18, 1.799], [-3.777, 2.18, 1.799], [-5.036, 0.0, 1.799], [-1.259, 0.727, 2.313], [-5.036, -1.454, 2.313], [0.0, 2.907, 2.313], [-2.518, 2.907, 2.313], [-3.777, 0.727, 2.313], [-1.27, 0.728, 3.856], [-5.034, -1.453, 3.852], [-0.004, 2.903, 3.856], [-2.52, 2.906, 3.855], [-3.776, 0.728, 3.857], [-5.034, 1.457, 4.361], [-0.005, 1.447, 4.362], [-1.266, 3.634, 4.366], [-3.775, -0.73, 4.368], [-2.527, 1.457, 4.381], [-0.002, 1.45, 5.895], [-5.034, 1.458, 5.898], [-1.277, 3.628, 5.907], [-3.779, -0.73, 5.917], [-2.534, 1.458, 5.937], [-6.299, 2.167, 6.384], [-5.03, 0.006, 6.4], [-1.269, 2.173, 6.419], [-2.53, 0.001, 6.45], [-3.795, 2.19, 6.468], [-6.306, 2.168, 7.891], [-5.041, 0.016, 7.914], [-1.268, 2.159, 7.955], [-2.526, -0.008, 8.018], [-3.81, 2.195, 8.085], [-1.241, 0.683, 8.456], [-5.15, -1.39, 8.452], [-6.282, 0.717, 8.417], [-3.792, 0.724, 8.568], [-2.512, 2.896, 8.564], [-0.874, 0.57, 9.85], [-5.908, -1.004, 9.866], [-6.184, 0.433, 9.834], [-3.769, 0.67, 9.999], [-2.438, 2.894, 9.988], [-1.113, 3.538, 11.168], [-4.941, -0.052, 11.345], [-2.985, 1.728, 11.377], [-5.107, 1.855, 12.279], [-0.893, 1.784, 12.333], [-2.993, -0.374, 12.324], [-6.166, 0.753, 13.078], [-1.91, 0.673, 13.072], [-4.057, 2.919, 13.067], [-6.141, -1.457, 13.968], [-1.941, 2.918, 14.001], [-4.051, 0.729, 13.977], [-4.05, 2.909, 14.83], [-1.945, 0.718, 14.83], [-6.148, 0.733, 14.827], [-5.096, 1.813, 15.762], [-3.0, -0.365, 15.764], [-0.9, 1.814, 15.759], [-2.999, 1.816, 16.429], [-0.902, 3.994, 16.434], [-5.101, -0.365, 16.428], [-5.1, 1.814, 18.062], [-3.003, -0.368, 18.062], [-0.908, 1.812, 18.061], [-3.005, 1.813, 18.735], [-0.905, 3.991, 18.737], [-5.103, -0.367, 18.735], [-4.056, 0.721, 19.667], [-1.956, 2.901, 19.665], [-6.153, -1.458, 19.665], [-4.057, 2.902, 20.519], [-1.958, 0.721, 20.514], [-6.153, 0.719, 20.518], [-4.057, 0.719, 21.389], [-1.958, 2.903, 21.388], [-6.152, -1.459, 21.388], [-3.006, 1.808, 22.25], [-0.91, 3.997, 22.248], [-5.105, -0.372, 22.254], [-3.007, -0.373, 23.117], [-0.908, 1.822, 23.112], [-5.104, 1.807, 23.114]]}}], "notes_on_the_results": {"notes": ["the search could add or remove atoms at the chemical potentials given, as if from a reservoir, and the interface energy includes what that gained; had the two crystals been their only source, with pure elements left over, the same cells would give 5.40 J/m², or less if those elements reacted in turn"]}, "run_times": ["structure search with the learned potential PET-MAD (164 atoms): 1,761 s on 16 vCPUs (AMD EPYC).", "r²SCAN relaxation in our DFT code (164 atoms): 192 s on 16 vCPUs (Intel Xeon).", "r²SCAN single point in our DFT code (164 atoms): 466 s on 16 vCPUs (Intel Xeon)."]}